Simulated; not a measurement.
{"formula": "CaSc2Zn3", "space_group": "P4/mmm", "property": "plasma frequency and Fermi velocity", "method": {"name": "r²SCAN", "program": "The DFT code and BoltzTraP2 26.3.1", "known_error": "In our tests on 28 metals, its plasma frequencies missed the measured ones by 13% in the median and were mostly too high, most of all in the magnets Fe and FeSn, at 1.7 and 2.6 times the measured."}, "notes": ["BoltzTraP2 interpolated the bands from 2646 irreducible k-points. The sums over the Fermi surface are at 300 K, without spin–orbit coupling. The plasma frequency is Drude's, unscreened. All electrons are taken to have one mean free path λ, which isn't calculated. Correlations that make electrons heavier are left out."], "structure": {"cell": {"a": 3.423, "c": 10.317}, "sites": [["Ca", "1a", 0, 0, 0], ["Sc", "2g", 0, 0, 0.3422], ["Zn", "1d", 0.5, 0.5, 0.5], ["Zn", "2h", 0.5, 0.5, 0.1974]], "relaxed_in": "r²SCAN", "starting_structure": "a calculated one from the Alexandria database"}, "values": {"plasma_frequency_eV": 4.01, "rms_fermi_velocity_1e5_m_per_s": 4.43, "resistivity_times_mean_free_path_1e-16_ohm_m2": 14.2, "lowest_plasma_frequency_eV": 2.81, "highest_plasma_frequency_eV": 4.49, "resistivity_times_mean_free_path_along_best_axis_1e-16_ohm_m2": 11.9, "resistivity_times_mean_free_path_along_worst_axis_1e-16_ohm_m2": 23.3}, "ground_state": {"method": "r²SCAN", "program": "dft", "energy_above_hull_meV_per_atom": 14, "magnetic_order": "none"}, "notes_on_the_results": {"notes": ["The plasma frequency is 4.49 eV in the ab plane and 2.81 along c, with a root mean square of 4.01. On their own k-mesh, these sums have 0.63 states per eV and atom at the Fermi level.", "The resistivity times λ is 11.9 × 10⁻¹⁶ Ω m² in the ab plane and 23.3 along c, with a harmonic mean of 14.2."]}, "run_times": {"this_property": ["r²SCAN single point with band energies, 2 runs (6 atoms, 384 k-points): 10 s (bands at 72 k-points) and 10 s (bands at 180 k-points) on 4 vCPUs (AMD EPYC).", "r²SCAN single point with band energies, 7 runs (6 atoms, 384 k-points): from 7 s (bands at 320 k-points) to 16 s (bands at 2,646 k-points) on 16 vCPUs (AMD EPYC), summing to 64 s.", "BoltzTraP2, band interpolation and Boltzmann transport, 5 runs (6 atoms, 5 bands): from 4 s (72 irreducible k-points) to 50 s (2,646 irreducible k-points) on 4 vCPUs (AMD EPYC), summing to 72 s.", "Together these used 23 vCPU-minutes."]}}